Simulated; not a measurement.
{"formula": "Cr3Si", "space_group": "Pm-3n", "property": "surface energy and work function", "of": {"face": "(1 0 0)", "terminations": ["Cr2Si, with Cr at 1.13 Å beneath it as cut", "Cr, with Cr2Si at 1.13 Å beneath it as cut"]}, "method": {"name": "r²SCAN on a slab", "program": "dft", "known_error": "In our r²SCAN tests on four faces of Fe and Ni, work functions were 0.25 to 1.0 eV too low, and Fe's mean surface energy matched measurement; other magnets' are untested."}, "notes": ["The slab was started in the crystal's magnetic order, and no other was tried at the face.", "The surface stress is rough: in our test on one face of a metal, it went from 0.8 to 1.9 N/m with the mesh and the thickness.", "The moments are sizes, for each element's outermost atoms, however deep those lie. Each is within a sphere whose radius is about 0.4 of its atom's shortest bond, so a change in that bond at the face changes the value by that alone.", "The cut breaks 44.3 Cr–Cr (2.25 to 2.77 Å) and 29.5 Cr–Si (2.51 to 2.53 Å) bonds per nm², for the two new faces together.", "The slab's two sides differ, so its energy and stress are their means, and any pair of numbers is in the order of the terminations.", "The slab is bare and stoichiometric. A learned potential (PET-OMat) chose its cut and starting positions, from which r²SCAN relaxed it, with its middle held. A reconstruction may have been missed, and no other thickness was tried.", "The remaining notes are on the crystal's structure and ground state.", "r²SCAN can give a metal moments that are too large, or that the real one lacks, and can choose the wrong order."], "caution": "The crystal's structure or ground state is in some doubt; see the notes after the results.", "values": {"mean_surface_energy_J_per_m2": 2.37, "work_function_eV": [4.8, 3.5], "mean_tensile_surface_stress_averaged_over_directions_N_per_m": -1.8, "outer_atoms_move_out_from_slab_middle_A": [{"Cr": -0.03, "Si": 0.1}, {"Cr": 0.24}], "moment_within_spheres_of_topmost_atoms_μB": [{"Cr": 2.39}, {"Cr": 3.51}], "their_moment_within_spheres_in_the_crystal_μB": [{"Cr": 1.01}, {"Cr": 1.01}]}, "measured": ["Measured on Cr3Si (phase not stated): work function 3.23 eV (1400 K, thermionic emission)."], "structure": {"cell": {"a": 4.509}, "sites": [["Cr", "6c", 0.25, 0, 0.5], ["Si", "2a", 0, 0, 0]], "relaxed_in": "r²SCAN", "starting_structure": "a measured one from the Crystallography Open Database", "slab": {"atoms": 24, "thickness_A": 13.5, "surface_cell": {"a": 4.51, "b": 4.51, "gamma": 89.8}}}, "ground_state": {"method": "r²SCAN", "program": "dft", "energy_above_hull_meV_per_atom": 0, "magnetic_order": "antiferromagnetic"}, "notes_on_the_results": {"notes": ["Another cut of this face gives 2.37 J/m².", "The remaining notes are on the crystal's structure and ground state.", "Learned potentials relaxed some other structures of this formula and put them higher, and DFT didn't calculate them, so one may still be lower.", "In its magnetic order, a distortion strains the crystal by up to 0.4%, which is averaged out in the structure that is given."]}, "run_times": {"this_property": ["The learned potential PET-OMat, first guess at the structure, which DFT may not use (8 atoms): 11 s on 4 vCPUs (Intel Xeon).", "The learned potential PET-OMat, screening and relaxations of candidate slabs, 3 runs (at most 96 atoms): from 54 s (1 face) to 2.1 min (8 faces) on 16 vCPUs, summing to 4.1 min.", "r²SCAN relaxation in a fixed cell, 7 runs (spin-polarised, cell with vacuum): from 10 min (24 atoms, 64 k-points, 6 steps) to 97 min (64 atoms, 24 k-points, 6 steps) on 16 vCPUs, summing to 4.7 h.", "r²SCAN single point, 12 runs (spin-polarised): from 4.1 min (8 atoms, 2,160 k-points) to 35 min (64 atoms, 45 k-points, cell with vacuum) on 16 vCPUs, summing to 2.6 h.", "r²SCAN single point (64 atoms, 60 k-points, spin-polarised, cell with vacuum): 20 min on 32 vCPUs (AMD EPYC).", "Together these used 130 vCPU-hours.", "These runs were for 7 cuts of its faces together."]}}